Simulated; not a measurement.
{"formula": "Y2Ni2Rh5Zn", "space_group": "P4/mbm", "property": "optical response and colour of a metal", "method": {"name": "r²SCAN", "program": "dft", "known_error": "In our tests on 21 metals, its reflectance near 633 nm missed the measured one by 4 percentage points in the median, but by 19 to 28 in copper, TiN and AuAl₂, and in an earlier test by 38 in VN."}, "notes": ["The spectrum is that of independent particles, without local fields or spin–orbit coupling. The free electrons' damping isn't calculated, but taken as 0.1 eV. The transitions between bands are smeared by 0.1 eV, and their lifetimes, which would smooth peaks and dips, are left out.", "A reflectance is a flat surface's at normal incidence, and the colour is that of its mirror reflection in daylight. They and ε are means over polarisations. The film is free-standing and has that mean ε, and the sunlight is AM1.5G. The sphere is far smaller than the wavelength, and a value for a range is a mean over photon energy.", "The lowest plasmon is taken as the first energy at which ε₁ rises through zero with an ε₂ under 2, or under 5 if that zero is sharp. The strongest peak of energy loss can lie far higher. Over 8 eV ε₁ often grazes zero, so the plasmon can be many eV wide, and another zero could have counted. Its energy hasn't been tested against measurement."], "values": {"unscreened_plasma_energy_of_free_electrons_eV": 2.83, "least_unscreened_plasma_energy_over_polarisations_eV": 2.47, "polarisation_of_plasmon_and_onset": "along c", "lowest_plasmon_eV": 11.31, "interband_onset_eV": null, "reflectance_percent": {"450 nm": 57, "550 nm": 62, "633 nm": 67, "650 nm": 67}, "permittivity_at_633_nm": {"ε1": -12, "ε2": 22}, "interband_ε2": {"0.5 eV": 120, "0.75 eV": 80, "1 eV": 60, "1.25 eV": 46, "1.5 eV": 34, "2 eV": 21, "3 eV": 12, "5 eV": 7.6}, "plasmonic_quality_−ε1/ε2_at_633_nm": 0.54, "colour_CIELAB": {"L*": 83, "a*": 2, "b*": 6, "C*": 6}, "sunlight_absorbed_by_an_opaque_piece_percent": 33, "daylight_through_a_10_nm_film_percent": 23, "width_of_hyperbolic_range_eV": 0.0, "absorption_of_a_small_sphere_in_water_um2_per_um3": {"400 to 700 nm": 17, "700 to 1350 nm": 3.4}, "mean_interband_ε2_from_800_to_2500_nm": 63}, "structure": {"cell": {"a": 9.057, "c": 3.796}, "sites": [["Y", "4g", 0.1751, 0.6751, 0], ["Ni", "4g", 0.3765, 0.8765, 0], ["Rh", "2c", 0, 0.5, 0.5], ["Rh", "8j", 0.0661, 0.2052, 0.5], ["Zn", "2a", 0, 0, 0]], "relaxed_in": "r²SCAN", "starting_structure": "a calculated one from the Alexandria database"}, "ground_state": {"method": "r²SCAN", "program": "dft", "energy_above_hull_meV_per_atom": 84, "magnetic_order": "none"}, "notes_on_the_results": {"notes": ["The free electrons' plasma energy is 2.83 eV (2.5 across c and 3.4 along c). The plasmon is given for light polarised along c, where the crystal conducts best. That polarisation's ε₁ first rises through zero at 9.67 eV, but with an ε₂ of 2.3 that is too damped to count as a plasmon. With such a loss a zero counts only if its width is under a fifth of its energy, and this one's width is 3.90 eV. The lowest zero that is sharp, or has little loss, is the plasmon at 11.31 eV.", "For light polarised along c, the ε₂ of the transitions between bands is already over 1 at 0.3 eV, the lowest energy that is looked at, so no onset is given. A clear window, in which it stays under 1 just above the plasmon, is looked for only where the plasmon lies under 5 eV.", "The absorption of a small sphere of it in water has no strong, clear peak between 0.5 and 5 eV, but rises to 71 μm² per μm³ by 5 eV. The sphere's plasmon needs ε₁ near −3.5 and a small ε₂."]}, "run_times": {"this_property": ["r²SCAN single point with independent-particle optics (20 atoms, 192 k-points, 96-point k-mesh for the optics, 340 bands, k·p interpolation between the k-points): 3.0 min on 4 vCPUs (AMD EPYC)."]}}